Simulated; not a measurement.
{"formula": "Fr2BiCuCl6", "space_group": "Fm-3m", "property": "band gap", "method": {"name": "HSE06, without phonons or spin–orbit coupling, but for the values that name the coupling", "program": "dft", "known_error": "In our tests on 56 compounds of Tl, Pb or Bi, HSE06 without spin–orbit coupling missed the measured gap by 0.5 eV on average, and was usually too wide."}, "notes": ["The change that spin–orbit coupling makes to the gap is from HSE06 made self-consistent with it.", "In our tests on 16 gaps under 4 eV, HSE06 with the coupling was 0.2 eV narrower than measured on average, and it can be 1 eV narrower in an ionic crystal.", "The remaining notes are on the crystal's structure and ground state.", "Nearly all the compounds of Fr from which the hull is built are copies of like elements' compounds, so a missing competing phase is likelier than usual.", "r²SCAN binds monovalent Cu in halides too weakly against divalent Cu and the metal, by 0.3 to 0.5 eV for each Cu atom in our tests against measurement. So it makes the real CuCl, CuBr and CuI unstable, and halides with less Cu too stable."], "structure": {"cell": {"a": 10.466}, "sites": [["Fr", "8c", 0.25, 0.25, 0.25], ["Bi", "4a", 0, 0, 0], ["Cu", "4b", 0.5, 0.5, 0.5], ["Cl", "24e", 0.2606, 0, 0]], "relaxed_in": "r²SCAN+rVV10", "starting_structure": "a guess, made by putting other elements into another crystal's structure, with its cell estimated from like compounds, by learned potentials and a fit to DFT's volumes"}, "values": {"band_gap_eV": 2.1, "gap_type": "indirect", "valence_top_at": "X", "conduction_bottom_at": "L", "least_direct_gap_eV": 3.15, "least_direct_gap_at": "L", "band_gap_with_spin_orbit_eV": 1.57, "least_direct_gap_with_spin_orbit_eV": 2.09}, "ground_state": {"method": "r²SCAN+rVV10", "program": "dft", "energy_above_hull_meV_per_atom": 4, "band_gap_eV": 1.16, "band_gap_with_spin_orbit_eV": 0.81, "magnetic_order": "none"}, "run_times": {"this_property": ["HSE06 single point (10 atoms, 4×4×4 k-mesh): 19 s on 16 vCPUs (Intel Xeon).", "HSE06 single point with band energies (10 atoms, 16 k-points, bands at 1 k-point): 14 s on 16 vCPUs (Intel Xeon).", "HSE06+SOC single point with band energies (10 atoms, 16 k-points, bands at 1 k-point): 3.4 min on 32 vCPUs (Intel Xeon).", "Together these used 2.0 vCPU-hours."]}}